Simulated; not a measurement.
{"formula": "LiSc3Pa3S8", "space_group": "R-3m", "property": "orbital make-up of the electronic states", "method": {"name": "r²SCAN, with Löwdin's projections of the states", "program": "our DFT code", "known_error": "In our tests on 61 crystals, our DFT code and VASP agreed within 0.05 eV on a centre and 1 point on a share nine times in ten, but another choice of orbitals often changes a share by 10 to 60% of itself, and typically moves a centre by 0.1 eV, or by 0.3 for an early metal's d and 0.7 for a metal's p."}, "notes": ["Our DFT code projects the states on free atoms' orbitals, made orthogonal by Löwdin's method, and our own script averages over energy, so counts and shares are approximate.", "A shell's centre is the mean energy of the middle 80% of its filled states, over all its element's atoms, and its marks are the means around their 10% and 90% points. Its count includes its share of the bonds, so a formally empty shell has one too.", "Energies are from the Fermi level, and states are counted down to −12 eV, or −17 for Sc 3d, Pa 6d and S 3p. A shell may have gaps between its marks, so its centre is a mean and needn't be a level. Weight in a distant band can pull a mark far out, and the centre too.", "In reality the 5f states of Pa are much changed by spin–orbit coupling and by correlation, which are left out, so their figures are only a rough guide.", "Densities of states are of both spins, and are converged to about 5%, except beside narrow peaks and in dips. Those at the Fermi level are averaged over about 0.1 eV, so beside a steep edge they take in its tail.", "The rest of the states lies in shells that aren't named, such as most elements' outer s, or in no orbital, as between the atoms. Most metals' empty p shells aren't projected on, so their neighbours' counts and shares take in part of that weight.", "The d shells of Sc and Pa are wide enough to take in part of the neighbours' states, so their weight in the filled states and at the Fermi level can be too high.", "The remaining notes are on the crystal's structure and ground state.", "Few compounds of Pa have been made, so a missing competing phase is likelier than usual.", "A partly filled 5f shell has several states in r²SCAN, and a calculation can end in one that is up to 0.1 eV per atom above the lowest, with another gap and another ranking of the magnetic orders. In our tests, r²SCAN's volumes for metals with moments on uranium, plutonium or americium ran from 6% too small to 15% too large.", "The ground state's moments on protactinium are the spins alone, without the orbital moments that spin–orbit coupling brings. The real moments on protactinium, and their order, may be quite different, and in many such metals they vanish.", "DFT can miss strong correlation in the 5f bands of protactinium, so the real states at the Fermi level may be quite different.", "r²SCAN can give a metal moments that are too large, or that the real one lacks, and can choose the wrong order."], "values": {"filled_shells": {"Sc 3d": {"electrons_per_atom": 1.8, "centre_eV": null, "lower_mark_eV": null, "upper_mark_eV": -0.5}, "Pa 6d": {"electrons_per_atom": 2.7, "centre_eV": null, "lower_mark_eV": null, "upper_mark_eV": -0.7}, "Pa 5f": {"electrons_per_atom": 1.8, "centre_eV": -1.33, "lower_mark_eV": -4.6, "upper_mark_eV": -0.3}, "S 3p": {"electrons_per_atom": 4.5, "centre_eV": -4.73, "lower_mark_eV": -6.3, "upper_mark_eV": -3.3}}, "states_at_the_fermi_level_per_eV_per_atom": 0.23, "mean_states_per_eV_per_atom_in_ranges_from_the_fermi_level": {"−1.5 to 0 eV": 0.37, "−0.3 to 0 eV": 0.28, "0 to 0.3 eV": 0.48, "0 to 1.5 eV": 1.54}, "shares_at_the_fermi_level_percent": {"Pa 5f": 44, "Sc 3d": 33, "Pa 6d": 15, "S 3p": 4, "the rest": 5}, "states_at_the_fermi_level_per_eV_per_atom_of_its_element": {"Sc 3d": 0.38, "Pa 6d": 0.17, "Pa 5f": 0.51, "S 3p": 0.015}}, "structure": {"cell": {"a": 7.476, "c": 19.052}, "sites": [["Li", "3a", 0, 0, 0], ["Sc", "9e", 0.5, 0, 0], ["Pa", "9d", 0.5, 0, 0.5], ["S", "6c", 0, 0, 0.2578], ["S", "18h", 0.1644, 0.8356, 0.5889]], "relaxed_in": "r²SCAN", "starting_structure": "a calculated one from the Alexandria database"}, "ground_state": {"method": "r²SCAN", "program": "our DFT code", "energy_above_hull_meV_per_atom": 34, "magnetic_order": "ferromagnetic"}, "notes_on_the_results": {"notes": ["Part of Sc 3d lies far down, among the s bands, which pull its lower mark down to −9.3 eV, and can pull its centre too, which comes out at −3.62 eV, so neither is given as a value.", "Part of Pa 6d lies far down, among the s bands, which pull its lower mark down to −13.3 eV, and can pull its centre too, which comes out at −4.82 eV, so neither is given as a value.", "Within 1.5 eV of the Fermi level the density of states, per eV and atom and averaged over about 0.1 eV, is highest (2.74) at +1.30 eV. Within 1.5 eV of the Fermi level it is lowest (0.15) at the lower end of that range."]}, "run_times": {"this_property": ["Our DFT code, r²SCAN single point with density of states (15 atoms, 6×6×6 k-mesh, 11×11×11 k-mesh for the density of states, spin-polarised): 77 s on 16 vCPUs (Intel Xeon)."]}}